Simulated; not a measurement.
{"formula": "LaSc5", "space_group": "Cm", "property": "altermagnetism and spin splitting", "method": {"name": "r²SCAN", "program": "dft", "known_error": "Its classing of a given order agreed with a second analysis for all 137 antiferromagnets in our tests, so it is as sure as the calculated order and structure."}, "notes": ["The remaining notes are on the crystal's structure and ground state.", "r²SCAN can give a metal moments that are too large, or that the real one lacks, and can choose the wrong order."], "values": {"is_altermagnet": false, "largest_spin_moment_within_a_sphere_μB": 0.41}, "structure": {"cell": {"a": 12.247, "b": 3.402, "c": 7.978, "beta": 103.98}, "sites": [["La", "2a", 0, 0, 0], ["Sc", "2a", 0.0579, 0, 0.5931], ["Sc", "2a", 0.3289, 0, 0.6471], ["Sc", "2a", 0.3835, 0, 0.2775], ["Sc", "2a", 0.675, 0, 0.333], ["Sc", "2a", 0.7256, 0, 0.9251]], "relaxed_in": "r²SCAN", "starting_structure": "a calculated one from the Alexandria database"}, "ground_state": {"method": "r²SCAN", "program": "dft", "energy_above_hull_meV_per_atom": 65, "magnetic_order": "antiferromagnetic"}, "notes_on_the_results": {"notes": ["In the calculated order, spins are parallel out to 3.40 Å, and opposed in all of the Sc1–Sc5 pairs at 5.36 Å and in 1/3 at 5.88 Å. That leaves out the Sc atoms with smaller moments. An element's sites are numbered as they come in the structure. The real crystal's pattern can be another.", "It isn't an altermagnet, since a translation takes one spin's atoms to the other's, which makes the two spins' bands the same at every k-point. None of the orders that were searched is one."]}}